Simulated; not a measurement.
{"material": "amorphous Ti₈₈Hf₁₂ oxide", "nominal_atomic_percent": {"Hf": 4.0, "O": 66.67, "Ti": 29.33}, "how_its_cells_were_made": "The learned potential PET-MAD-S 1.6 cooled 6 melts of about 99 atoms (starting temperature 2500 to 3500 K) at 55 to 77 K/ps, with its pressure corrected to DFT's, to 45% of their starting temperature, and then to 300 K in a few ps. VASP, in r²SCAN+rVV10 without spin, then relaxed each glass's atoms and volume at 0 K. Springs kept the hot anions from pairing. So fast a quench leaves more disorder than a real glass has, and the composition may really crystallise or unmix.", "cell": "Number 1 of 6. One cell's values scatter about the glass's.", "atoms_in_the_cell": {"Hf": 4, "O": 66, "Ti": 29}, "structure": {"method": "A learned potential's quench, last relaxed in r²SCAN+rVV10 by our DFT code.", "cubic_cell_side_angstrom": 10.42, "positions_angstrom": {"Hf": [[8.04, 7.6, 2.49], [1.17, 4.7, 9.26], [6.65, 0.52, 3.49], [8.61, 5.46, 7.94]], "O": [[1.62, 6.37, 5.14], [2.5, 3.21, 8.82], [1.55, 0.79, 7.8], [6.54, 9.06, 7.99], [2.76, 8.93, 4.42], [1.48, 6.65, 1.98], [0.12, 9.32, 5.01], [4.15, 4.74, 5.47], [5.07, 4.36, 0.22], [9.23, 3.72, 2.13], [4.8, 1.5, 4.33], [3.61, 2.18, 6.91], [1.8, 3.74, 6.03], [10.06, 2.26, 5.69], [4.39, 5.97, 1.95], [2.58, 0.61, 2.54], [2.72, 0.23, 9.87], [8.62, 7.28, 8.93], [0.45, 4.25, 3.88], [1.76, 8.44, 6.92], [4.88, 4.76, 8.05], [5.24, 2.06, 9.29], [7.82, 1.0, 1.77], [6.26, 1.98, 6.52], [7.89, 0.29, 9.69], [6.16, 7.74, 1.64], [8.18, 9.51, 3.28], [7.82, 2.07, 4.41], [7.3, 2.93, 0.05], [5.21, 9.6, 3.07], [8.77, 4.33, 5.56], [4.28, 6.99, 4.19], [7.21, 5.55, 1.7], [0.03, 4.55, 7.53], [7.58, 3.67, 7.78], [3.68, 3.77, 2.96], [6.06, 9.91, 5.47], [4.47, 7.5, 6.83], [5.55, 1.52, 1.93], [1.05, 8.85, 10.34], [0.81, 6.66, 9.56], [3.15, 8.19, 9.07], [2.5, 5.62, 7.66], [3.24, 8.58, 1.37], [2.03, 1.1, 4.99], [8.54, 0.99, 7.23], [5.32, 7.2, 9.55], [6.98, 7.5, 4.39], [9.12, 6.28, 3.65], [6.42, 4.81, 4.08], [8.39, 8.8, 6.42], [9.78, 6.57, 6.4], [3.35, 2.49, 0.87], [7.17, 6.34, 6.63], [4.23, 10.4, 7.77], [7.13, 5.31, 9.62], [0.17, 0.82, 0.68], [9.43, 6.32, 1.12], [10.21, 1.21, 3.27], [9.56, 4.48, 9.72], [5.46, 10.07, 10.38], [8.89, 8.81, 0.97], [10.17, 9.25, 8.21], [0.65, 9.41, 2.38], [3.0, 5.73, 10.14], [1.32, 4.31, 0.99]], "Ti": [[10.25, 8.34, 6.46], [9.78, 7.63, 10.19], [7.75, 5.77, 4.88], [2.96, 7.53, 5.53], [3.44, 4.06, 6.94], [8.33, 4.39, 0.65], [5.85, 6.09, 0.6], [1.69, 9.47, 8.49], [0.29, 5.29, 2.28], [9.39, 10.42, 1.89], [3.92, 1.89, 2.64], [0.43, 5.03, 5.67], [1.69, 10.36, 1.02], [8.31, 9.9, 8.14], [1.33, 1.93, 6.33], [4.0, 6.5, 8.34], [3.45, 1.59, 8.83], [4.95, 0.91, 6.1], [9.53, 2.73, 3.79], [2.25, 7.33, 0.43], [3.37, 4.28, 1.09], [1.4, 10.08, 3.96], [6.13, 3.74, 9.08], [8.06, 2.49, 6.33], [6.61, 1.16, 0.26], [4.98, 9.12, 9.01], [4.69, 5.18, 3.81], [4.54, 8.09, 2.6], [6.68, 8.22, 6.14]]}}, "density": {"method": "The volume that VASP's r²SCAN+rVV10 gave after the learned potential's quench.", "known_error": "It was 4% from the measured density (root mean square) in 45 oxide glasses and dense films.", "g_per_cm3": 4.63}, "thermal_conductivity": {"method": "Calculated by the harmonic theory of Allen and Feldman, in r²SCAN+rVV10 without spin, by our plane-wave PAW DFT code. That relaxed the cell's atoms again at its volume, to 0.003 eV/Å, and found its force constants by perturbation theory, at 500 eV and Γ. They were interpolated to 4×4×4 wavevectors, with the long-ranged forces of the Born charges. A mode's diffusivity sums its couplings to the others by the heat flux, and we gave that sum's delta function a Gaussian's standard deviation of 1.2 meV, which is four spacings of the lower half of the modes. The modes have Bose–Einstein statistics, and the structure is frozen at every temperature. Anharmonicity, the long free paths of sound waves, any electrons' heat and a film's interfaces are left out.", "known_error": "It usually reads low, and it failed its check on films. For about 55 bulk oxide glasses at room temperature, it gave a median 0.8 of the measured value, and 0.65 to 1.1 for eight in ten. About a quarter of those were measured as diffusivities, which we multiplied by our own heat capacities. For 19 oxide and nitride films the median was 0.8 too, but that range was 0.5 to 1.6, and it predicted the changes between one laboratory's films no better than assuming none. In–Zn and In–Ga–Zn oxides read 0.45 to 0.75, and no oxide of Hf or Zr could be checked. Other temperatures are nearly unchecked, and the cold values can be much lower still, as Si₃N₄'s was at 100 K.", "at_300_k_w_per_m_k": 1.13, "along_x_y_and_z_at_300_k_w_per_m_k": [1.12, 1.14, 1.14], "by_temperature_w_per_m_k": {"100 K": 0.481, "150 K": 0.724, "200 K": 0.906, "250 K": 1.04, "300 K": 1.13, "400 K": 1.25, "500 K": 1.32, "600 K": 1.36}}, "dielectric_response": {"method": "Perturbation theory in r²SCAN+rVV10 by our DFT code, on a shifted 2×2×2 mesh, with the ions' part from the harmonic modes at Γ. One soft mode can dominate that part in a cell.", "known_error": "These weren't themselves checked against measurements. In 356 oxide cells both constants were a median 2% above those of a method in VASP, whose static constant erred by about 25% against measured oxides. That one was 1.6 to 1.8 times too high for five of nine films with much La or Zr, and only 0.4 to 0.6 of the four highest measured constants, those of Nb₂O₅, SrTa₂O₆, LaLuO₃ and a bismuth borate.", "electronic_dielectric_constant": 5.47, "static_dielectric_constant": 30.9, "mean_born_charges_e": {"Hf": 5.32, "O": -2.68, "Ti": 5.36}}, "run_times": ["r²SCAN+rVV10 relaxation, perturbation theory with a field and Allen–Feldman sums in our DFT code (99 atoms): 526 s on 16 vCPUs (AMD EPYC)."]}